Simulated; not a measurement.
{"formula": "La3N2", "space_group": "P-3m1", "property": "electron–phonon coupling and superconductivity", "method": {"name": "An attempt at harmonic phonons and their coupling to the electrons by linear response in r²SCAN, without spin–orbit coupling, and then at the isotropic Eliashberg equations, with an assumed μ* of 0.13, the conventional value (arXiv:cond-mat/9604124), which we take at the phonons' root mean square energy", "program": "dft", "known_error": "In our tests on 39 superconductors it gave 0.3 to 5.5 times the measured transition temperature, and typically 1.3 times, on 20 its λ was typically 1.5 times the value inferred from experiment, and a few metals that hardly superconduct, or don't, got transitions of up to 12 K."}, "notes": ["The DFT code relaxed the crystal again in r²SCAN, where its volume is 1.7% larger and its cell's proportions change by 2%. Linear response gave its harmonic phonons and their coupling to the electrons, on a mesh that stands for a supercell 16 Å wide. The electrons' smearing of 0.4 eV, with which the phonons were calculated, can hide a weak charge-density wave. For the sums over the Fermi surface, the phonons and their coupling were interpolated onto a much denser mesh.", "The second relaxation and the linear response have no dispersion forces."], "caution": "Some of these results are doubtful; see the notes after them.", "values": {"electron_phonon_coupling_lambda": null, "superconducting_temperature_K": null}, "structure": {"cell": {"a": 3.715, "c": 9.617}, "sites": [["La", "1a", 0, 0, 0], ["La", "2d", "1/3", "2/3", 0.3018], ["N", "2d", "1/3", "2/3", 0.8284]], "relaxed_in": "r²SCAN+rVV10", "starting_structure": "a calculated one from the Open Quantum Materials Database"}, "ground_state": {"method": "r²SCAN+rVV10", "program": "dft", "energy_above_hull_meV_per_atom": 3, "magnetic_order": "ferromagnetic", "kind_of_order_is_decided_in_this_method": false}, "notes_on_the_results": {"notes": ["No value is given. The ground state has moments, which a run in PBEsol didn't keep, and this calculation is of the crystal without them.", "The run's numbers follow all the same. They may be far off.", "Coupling: λ = 0.52, with 0.68 states per eV per atom at r²SCAN's Fermi level. The phonons that couple have a logarithmic mean of 15.1 meV and a root mean square of 22.0 meV, so λ⟨ω²⟩ = 249 meV². That product goes inversely as the mass of the atoms that move, so it weighs light atoms most, and compares the strength of scattering only between crystals of like masses. The highest phonon is 44.6 meV.", "Phonons under 13.8 meV give half of λ. By wavevector, the 44% of the zone that couples most strongly gives half. The three lowest of the 15 branches give 32%. By the atoms that move, La gives 0.38 and N gives 0.14.", "Transition: the isotropic Eliashberg equations give 1.2 K with an assumed repulsion of μ* = 0.13 at the phonons' root mean square energy, 2.1 K with 0.10 and 0.66 K with 0.16. McMillan's formula gives 1.5 K, and Allen and Dynes's 1.5 K.", "The anisotropic equations, which let the gap vary over the Fermi surface as it can in a clean crystal, and follow the density of states away from the Fermi level, give 1.7 K. At a quarter of that temperature, the middle 90% of the states at the Fermi level have gaps of 0.15 to 0.32 meV, a spread of 71% of their mean.", "The coupling makes the electrons 1 + λ = 1.52 times as heavy, and with that their heat capacity over the temperature is γ = 12.19 mJ/(mol K²) per formula unit. The bands alone give a plasma energy of E = 3.2 eV and a Fermi speed of v = 0.37 × 10⁶ m/s, in the mean over directions. Without defects, the London penetration depth is then ħc√(1 + λ)/E = 75 nm. Mitrović's fit gives a superconducting gap of Δ = 0.19 meV for the isotropic transition, and so a coherence length of ħv/(πΔ(1 + λ)) = 270 nm.", "With an eighth of the points on the mesh for the Fermi surface, λ comes out within 1%, and the transition within 0.1 K. The density of states on the mesh for the Fermi surface is 3% below the converged one, so λ is probably about as much too low. The figure that is given for the states at the Fermi level is the converged one, and not the mesh's. There were 2 runs, in which the phonons' mesh, the k-points and the Fermi surface's mesh stood for supercells of the following widths. At 11, 33 and 89 Å, some phonons came out imaginary between the calculated wavevectors. The run at 16, 32 and 97 Å gave this result. Since another run had very soft or imaginary phonons, the crystal may be nearly unstable, and the result is rougher than usual. At q = (0, 0, 0.5) and q = (0.5, 0, 0.5) in the reciprocal axes of the cell that is given, where a distortion would double the primitive cell, the phonons are merely interpolated, so an instability there could be missed. Plainly interpolated, some phonons would be imaginary, and only their correction on a finer mesh of k-points makes them real, so λ is rougher than usual.", "The remaining notes are on the crystal's structure and ground state.", "The magnetic order is undecided, since a rougher run with opposed spins, which are slight within the atomic spheres, ended near or below parallel spins and wasn't followed up. DFT often gives a metal weak moments that the real one lacks, so this one's may not be real."]}, "run_times": {"this_property": ["r²SCAN single point, 2 runs (5 atoms): 7 s (72 k-points) and 15 s (845 k-points) on 4 vCPUs (Intel Xeon).", "r²SCAN relaxation (5 atoms, 400 k-points, 6 steps): 17 s on 4 vCPUs (Intel Xeon).", "r²SCAN DFPT electron–phonon coupling with its ground state, Boltzmann resistivity and Eliashberg equations, completed despite an imaginary phonon (5 atoms, 243 k-points, 9-point q-mesh, 4,608-point fine k- and q-mesh): 33 min on 16 vCPUs (Intel Xeon).", "r²SCAN DFPT electron–phonon coupling with its ground state, Boltzmann resistivity and Eliashberg equations (5 atoms, 288 k-points, 36-point q-mesh, 7,776-point fine k- and q-mesh): 21 min on 60 vCPUs (AMD EPYC).", "Together these used 30 vCPU-hours."]}}